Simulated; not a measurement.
{"formula": "Au4SnSb3", "space_group": "Imm2", "property": "Mössbauer parameters", "of": {"nucleus": "121Sb"}, "method": {"name": "r²SCAN", "program": "dft", "known_error": "In our tests its isomer shifts missed 16 measured ones by 0.5 mm/s on average, and its quadrupole couplings missed 83 measured ones of various elements, three of them Sb's, by 10% in the median."}, "notes": ["The parameters are for atoms at rest. Velocities are for the γ ray of 37.13 keV. The coupling is eQVzz, for the ground level's tabulated quadrupole moment Q of −543 mb (Stone, IAEA, INDC(NDS)-0833, 2021). A site's number counts its element's sites in the structure's order.", "The isomer shift is against InSb, from the density at the nucleus by a straight line that is fitted to the measured shifts of 16 sites. In our tests that line put InSb itself at +0.47 mm/s, and not at zero. How well it ranks similar crystals hasn't been tested.", "Spin–orbit coupling is left out, which can move the gradients at and beside Au, Sn and Sb. In our tests it moved some heavy elements' by next to nothing, and Bi's in Bi₂Se₃ by over half."], "caution": "Some of these results are doubtful; see the notes after them.", "structure": {"cell": {"a": 4.416, "b": 11.179, "c": 7.651}, "sites": [["Au", "4d", 0, 0.1252, 0], ["Au", "4d", 0, 0.3758, 0.0058], ["Sn", "2a", 0, 0, 0.6691], ["Sb", "2b", 0, 0.5, 0.6676], ["Sb", "4d", 0, 0.2532, 0.3374]], "relaxed_in": "r²SCAN", "starting_structure": "a calculated one, made by putting other elements into a structure from the Materials Project or the Crystallography Open Database and relaxing it with the learned potential PET-OMat"}, "values": {"sites": {"Sb1": {"isomer_shift_mm_per_s": -3.4, "quadrupole_coupling_mm_per_s": -1.39, "Vzz_1e21_V_per_m2": 3.18, "asymmetry": 0.17, "Vzz_axis": "along c"}, "Sb2": {"isomer_shift_mm_per_s": -2.71, "quadrupole_coupling_mm_per_s": 1.78, "Vzz_1e21_V_per_m2": -4.07, "asymmetry": 0.39, "Vzz_axis": "at 73° to its shortest bond (to Au)"}}, "mean_isomer_shift_mm_per_s": -2.94}, "ground_state": {"method": "r²SCAN", "program": "dft", "energy_above_hull_meV_per_atom": 39, "magnetic_order": "none"}, "notes_on_the_results": {"notes": ["At Sb1, a coarser mesh of k-points changes the quadrupole coupling by 0.08 mm/s.", "By Löwdin's projections, Sb1's valence shell holds 1.90 s and 3.36 p electrons, of which the p orbital along the axis of Vzz holds 1.11 electrons, and the two across it 1.13 each on average; Sb2's valence shell holds 1.87 s and 3.43 p electrons, of which the p orbital along the axis of Vzz holds 1.15 electrons, and the two across it 1.14 each on average. These counts move charge from anions to cations, so they compare only between sites with like neighbours, and to about 0.03 electron. In our tests an imbalance of under 0.2 electron followed the gradient poorly. In a few test crystals an s electron was worth about −19 mm/s of shift, and a p electron +1.", "The remaining notes are on the crystal's structure and ground state.", "Another structure of this formula, one from Alexandria in space group Pm-3m, lies 14 meV per atom below the crystal."]}, "run_times": {"this_property": ["r²SCAN single point with electric field gradients, 2 runs (8 atoms): 18 s (1,080 k-points) and 21 s (2,160 k-points) on 16 vCPUs.", "r²SCAN single point (8 atoms, 540 k-points): 51 s on 4 vCPUs (AMD EPYC).", "Together these used 14 vCPU-minutes."]}}